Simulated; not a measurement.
{"formula": "Ag2PdO2", "space_group": "Immm", "property": "the gap and the moments in a hybrid functional", "method": {"name": "a hybrid functional, starting from the crystal as relaxed in r²SCAN", "program": "dft", "settings": {"hybrid": "r2SCAN0"}, "run_in": "r²SCAN0", "as_run": ["The DFT code calculated the crystal as relaxed in r²SCAN, with no atom moved, in r²SCAN0, which has 25% exact exchange at every range, with the rest of exchange and correlation from r²SCAN."], "in_general": "Bands and any moments are made self-consistent in the hybrid from the ground state's magnetic order, with atoms held and without spin–orbit coupling. The less a crystal screens, the more exact exchange it needs. In our tests against 125 nonmagnetic solids' measured gaps, HSE06 was mostly nearer where PBE0 gave under 5 eV, which averaged 0.5 too wide. PBE0 was nearer above. Beyond 6.5 eV both fell short. The DFT code gives the levels and the moments, and our own scripts find the band edges among them."}, "notes": ["The DFT code calculated the crystal as relaxed in r²SCAN, with no atom moved, in r²SCAN0, which has 25% exact exchange at every range, with the rest of exchange and correlation from r²SCAN."], "structure": {"cell": {"a": 3.01, "b": 4.554, "c": 9.938}, "sites": [["Ag", "4i", 0, 0, 0.3576], ["Pd", "2a", 0, 0, 0], ["O", "4j", 0.5, 0, 0.1392]], "relaxed_in": "r²SCAN", "starting_structure": "a measured one from the Crystallography Open Database"}, "values": {"band_gap_by_r²SCAN0_in_eV": 2.07}, "notes_on_the_results": {"notes": ["Band gap (r²SCAN0): 2.07 eV, indirect, from the zone-boundary point k = (0.5, 0.5, 0.5) to Γ. The least direct gap is 3.25 eV, at Γ. r²SCAN's own gap is 0.26 eV, and its least direct gap is 1.13 eV. Here k is in the reciprocal axes of the conventional cell."]}, "run_times": {"this_calculation": ["r²SCAN0 single point (5 atoms, 243 k-points): 21 s on 16 vCPUs (Intel Xeon).", "r²SCAN0 single point with band energies (5 atoms, 243 k-points, bands at 7 k-points): 50 s on 16 vCPUs (AMD EPYC).", "Together these used 19 vCPU-minutes."]}}